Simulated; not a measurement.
{"formula": "LaFeCoP2", "space_group": "I-4m2", "property": "relaxed structure and formation energy", "method": {"name": "r²SCAN", "program": "dft", "known_error": "On compounds other than oxides and halides in our tests, it missed measured formation enthalpies by 0.06 eV per atom and volumes by 1.6% on average. Its competing phases and elements may have used any of our builds. Put on one zero, their energies agreed within 0.13 meV per atom in nine of ten, but about one magnetic run in fifty ended in another state."}, "notes": ["A learned potential took the relaxation's first steps, and DFT finished it. No distortion of lower symmetry was looked for, except any that an order of spins or orbitals brings, so the crystal may be unstable against one.", "The hull is built from a list of measured and predicted phases of these elements, in the same method. Most of those were relaxed by a learned potential and then loosely by DFT, which in a few left the potential's cell as it was.", "In our tests the cohesive energies of 22 transition metals missed by 0.4 eV per atom on average, and a compound carries its elements' errors in proportion.", "The states at the Fermi level are averaged over about 0.1 eV.", "Our list of phases has no other structure of this formula, so none was compared.", "r²SCAN puts the magnetic metals Cr, Fe and Co too low in energy beside many of their compounds, so one that has been made can seem unstable, most of all where that element is among its competing phases. In our tests, the formation energies of CoSb, Co₂P, Zr₂Co, HfCo₂, FeGe, FeSi and Cr₃Si lay about 0.1 to 0.2 eV per atom above measured ones, but those of Pt's alloys with Cr or Fe (CrPt₃, FePt, FePt₃ and Fe₃Pt) lay about as far below."], "values": {"formation_energy_eV_per_atom": -0.952, "energy_above_hull_meV_per_atom": 36, "cohesive_energy_eV_per_atom": 4.97, "band_gap_eV": 0.0, "states_at_fermi_level_per_eV_per_atom": 0.45, "unenhanced_sommerfeld_coefficient_mJ_per_K2_per_mol_of_atoms": 1.06, "density_g_per_cm3": 6.63, "volume_Å3_per_atom": 15.82, "magnetic_order": "none", "dimensions_of_bonding": 3, "is_polar": false, "nearest_neighbours_Å": {"Co–P": 2.19, "Fe–P": 2.19, "La–P": 3.14}, "neighbours": {"La": "8 P at 3.14 Å, 4 Fe at 3.41 Å, 4 Co at 3.41 Å and 4 La at 3.72 Å [LaP₈ cube; 2 more P at 4.00 Å]", "Fe": "4 P at 2.19 Å, 4 Co at 2.63 Å and 4 La at 3.41 Å [FeP₄ tetrahedron, angles 106 to 117°]", "Co": "4 P at 2.19 Å, 4 Fe at 2.63 Å and 4 La at 3.41 Å [CoP₄ tetrahedron, angles 106 to 117°]", "P": "2 Fe at 2.19 Å, 2 Co at 2.19 Å and 4 La at 3.14 Å"}, "shortest_distances_of_other_pairs_Å": {"Fe–Fe": 3.72, "Co–Co": 3.72}, "lowest_mixture_of_other_formulas": [{"formula": "FeCoP", "space_group": "Pnma", "share_of_atoms": 0.6, "formation_energy_eV_per_atom": -0.432, "structure_is_from": "the Materials Project"}, {"formula": "LaP", "space_group": "Fm-3m", "share_of_atoms": 0.4, "formation_energy_eV_per_atom": -1.823, "structure_is_from": "the Materials Project"}], "energy_above_that_mixture_meV_per_atom": 36}, "structure": {"cell": {"a": 3.723, "c": 11.41}, "sites": [["La", "2a", 0, 0, 0], ["Fe", "2c", 0, 0.5, 0.25], ["Co", "2d", 0, 0.5, 0.75], ["P", "4e", 0, 0, 0.3503]], "relaxed_in": "r²SCAN", "before_relaxation": {"source": "a calculated one from the Alexandria database", "space_group": "I-4m2", "cell": {"a": 3.749, "c": 11.329}, "sites": [["La", "2a", 0, 0, 0], ["Fe", "2c", 0, 0.5, 0.25], ["Co", "2d", 0, 0.5, 0.75], ["P", "4e", 0, 0, 0.3528]]}}, "notes_on_the_results": {"notes": ["Through its 8 P, La shares faces with 4 La, edges with 4 La, 4 Fe and 4 Co, and corners with 8 Fe and 8 Co. Through its 4 P, Fe shares edges with 4 La and 4 Co, and corners with 8 La and 4 Fe (Fe–P–Fe 117°). Through its 4 P, Co shares edges with 4 La and 4 Fe, and corners with 8 La and 4 Co (Co–P–Co 117°).", "The formation energy is relative to double hcp La, ferromagnetic bcc Fe, ferromagnetic fcc Co (lower in r²SCAN than its usual form) and black P (measured enthalpies usually start from red P or else from white P, which lies higher).", "The relaxed crystal is itself among the listed phases, one from our own calculations.", "This is the lowest state found from six collinear starts. With the two compared states relaxed and with the full k-points, the best magnetic state is antiferromagnetic, with moments of up to 1.4 μB, and lies 37 meV per Fe higher."]}, "run_times": {"relaxation_and_ground_state": ["The learned potential PET-OMat, first guess at the structure, which DFT may not use (5 atoms): 6 s on 4 vCPUs (AMD EPYC).", "r²SCAN single point, 14 runs: from 8 s (5 atoms, 400 k-points, light settings) to 34 s (10 atoms, 200 k-points, spin-polarised, light settings) on 4 vCPUs (AMD EPYC), summing to 4.0 min.", "r²SCAN single point, 3 runs (10 atoms, spin-polarised): from 19 s (640 k-points) to 26 s (288 k-points, light settings) on 16 vCPUs (AMD EPYC), summing to 69 s.", "r²SCAN relaxation, 3 runs (5 atoms): from 18 s (512 k-points, 6 steps) to 50 s (400 k-points, spin-polarised, 9 steps) on 4 vCPUs (AMD EPYC), summing to 1.8 min.", "r²SCAN relaxation, 2 runs (10 atoms, spin-polarised): 28 s (200 k-points, 11 steps) and 29 s (300 k-points, 7 steps) on 16 vCPUs (AMD EPYC).", "r²SCAN single point (5 atoms, 400 k-points, spin-polarised, light settings): 44 s on 4 vCPUs (AMD EPYC).", "r²SCAN single point with band energies (5 atoms, 576 k-points, bands at 256 k-points): 20 s on 4 vCPUs (AMD EPYC).", "Together these used 61 vCPU-minutes."]}}